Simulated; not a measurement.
{"formula": "La6PSe2S3", "space_group": "C2/m", "property": "optical response and colour of a metal", "method": {"name": "r²SCAN+rVV10", "program": "dft", "known_error": "In our tests on 21 metals, its reflectance near 633 nm missed the measured one by 4 percentage points in the median, but by 19 to 28 in copper, TiN and AuAl₂, and in an earlier test by 38 in VN."}, "notes": ["The spectrum is that of independent particles, without local fields or spin–orbit coupling. The free electrons' damping isn't calculated, but taken as 0.1 eV. The transitions between bands are smeared by 0.1 eV, and their lifetimes, which would smooth peaks and dips, are left out.", "A reflectance is a flat surface's at normal incidence, and the colour is that of its mirror reflection in daylight. They and ε are means over polarisations. The film is free-standing and has that mean ε, and the sunlight is AM1.5G. The sphere is far smaller than the wavelength, and a value for a range is a mean over photon energy. The dip is the lowest clear local minimum from 390 to 750 nm, and its place is only rough.", "r²SCAN+rVV10 misplaces the f levels of La, so the transitions from or to them are unreliable.", "The lowest plasmon is taken as the first energy at which ε₁ rises through zero with an ε₂ under 2, or under 5 if that zero is sharp. The strongest peak of energy loss can lie far higher."], "values": {"unscreened_plasma_energy_of_free_electrons_eV": 4.05, "least_unscreened_plasma_energy_over_polarisations_eV": 3.71, "polarisation_of_plasmon_and_onset": "in the direction in which the crystal conducts best", "lowest_plasmon_eV": 2.01, "interband_onset_eV": null, "width_of_clear_window_above_plasmon_eV": 0.0, "reflectance_percent": {"450 nm": 20, "550 nm": 10, "633 nm": 28, "650 nm": 36}, "permittivity_at_633_nm": {"ε1": -0.55, "ε2": 1.8}, "dip_in_reflectance": {"wavelength_nm": 570, "reflectance_percent": 10}, "interband_ε2": {"0.5 eV": 33, "0.75 eV": 8.4, "1 eV": 4.0, "1.25 eV": 2.3, "1.5 eV": 1.6, "2 eV": 1.6, "3 eV": 3.5, "5 eV": 5.4}, "plasmonic_quality_−ε1/ε2_at_633_nm": 0.31, "colour_CIELAB": {"L*": 44, "a*": 20, "b*": -12, "C*": 23}, "sunlight_absorbed_by_an_opaque_piece_percent": 46, "daylight_through_a_10_nm_film_percent": 79, "width_of_hyperbolic_range_eV": 0.0, "absorption_of_a_small_sphere_in_water_um2_per_um3": {"400 to 700 nm": 23, "700 to 1350 nm": 26}, "mean_interband_ε2_from_800_to_2500_nm": 6.7}, "structure": {"cell": {"a": 18.384, "b": 4.219, "c": 8.442, "beta": 103.16}, "sites": [["La", "4i", 0.1623, 0, 0.5922], ["La", "4i", 0.1649, 0, 0.0733], ["La", "4i", 0.4972, 0, 0.2454], ["P", "2a", 0, 0, 0], ["Se", "4i", 0.3323, 0, 0.6645], ["S", "2c", 0, 0, 0.5], ["S", "4i", 0.3323, 0, 0.1662]], "relaxed_in": "r²SCAN+rVV10", "starting_structure": "a calculated one from the Alexandria database"}, "ground_state": {"method": "r²SCAN+rVV10", "program": "dft", "energy_above_hull_meV_per_atom": 10, "magnetic_order": "none"}, "notes_on_the_results": {"notes": ["The free electrons' plasma energy is 4.05 eV (4.4 along b, 4.0 at 43° from a and 3.7 at 30° from c). The plasmon is given for light polarised in the direction in which the crystal conducts best. With the transitions between bands, the lowest plasmon lies at 2.01 eV, where that polarisation's ε₁ rises through zero and ε₂, with the free electrons' part, is 1.7.", "Up to 8 eV, the mean ε₂ of the transitions between bands has local peaks of 3.9 at 2.8 eV and 8.1 at 5.5 eV. For light polarised in the direction in which the crystal conducts best, the ε₂ of the transitions between bands is already over 1 at 0.3 eV, the lowest energy that is looked at, so no onset is given. It is over 1 at the plasmon, so no clear window, in which it would stay under 1, opens there.", "At 633 nm, depending on the polarisation, the reflectance runs from 26 to 29%, a contrast of 2 points by the unrounded values.", "Between 0.5 and 5 eV, a small sphere of it in water absorbs with its most prominent peak at 1.68 eV, where its cross-section for each volume is 90 μm² per μm³ and ε is −3.4 + 1.9i. The sphere's plasmon needs ε₁ near −3.5 and a small ε₂.", "From 7.12 eV to 7.34 eV, ε₁ is negative for one polarisation and positive for another, and that is the widest of several such stretches. But to count as hyperbolic it has to be larger in size than ε₂ in both, and no such range is 0.05 eV wide. Within that stretch it comes nearest at 7.24 eV, where ε is −0.40 + 6.5i along b and 0.43 + 6.1i nearly perpendicular to the bc plane."]}, "run_times": {"this_property": ["r²SCAN+rVV10 single point with independent-particle optics (12 atoms, 200 k-points, 100-point k-mesh for the optics, 222 bands, k·p interpolation between the k-points): 95 s on 16 vCPUs (AMD EPYC)."]}}